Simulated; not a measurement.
{"formula": "La4Bi2PS", "space_group": "Imma", "property": "optical response and colour of a metal", "method": {"name": "r²SCAN+rVV10", "program": "dft", "known_error": "In our tests on 21 metals, its reflectance near 633 nm missed the measured one by 4 percentage points in the median, but by 19 to 28 in copper, TiN and AuAl₂, and in an earlier test by 38 in VN."}, "notes": ["The spectrum is that of independent particles, without local fields or spin–orbit coupling. The free electrons' damping isn't calculated, but taken as 0.1 eV. The transitions between bands are smeared by 0.1 eV, and their lifetimes, which would smooth peaks and dips, are left out.", "A reflectance is a flat surface's at normal incidence, and the colour is that of its mirror reflection in daylight. They and ε are means over polarisations. The film is free-standing and has that mean ε, and the sunlight is AM1.5G. The sphere is far smaller than the wavelength, and a value for a range is a mean over photon energy. The dip is the lowest clear local minimum from 390 to 750 nm, and its place is only rough.", "r²SCAN+rVV10 misplaces the f levels of La, so the transitions from or to them are unreliable.", "The lowest plasmon is taken as the first energy at which ε₁ rises through zero with an ε₂ under 2, or under 5 if that zero is sharp. The strongest peak of energy loss can lie far higher. Over 8 eV ε₁ often grazes zero, so the plasmon can be many eV wide, and another zero could have counted. Its energy hasn't been tested against measurement."], "values": {"unscreened_plasma_energy_of_free_electrons_eV": 2.59, "polarisation_of_plasmon_and_onset": "none, as they are those of the mean ε", "lowest_plasmon_eV": 10.37, "interband_onset_eV": null, "reflectance_percent": {"450 nm": 36, "550 nm": 33, "633 nm": 31, "650 nm": 31}, "permittivity_at_633_nm": {"ε1": 7.2, "ε2": 7.0}, "dip_in_reflectance": {"wavelength_nm": 610, "reflectance_percent": 30}, "interband_ε2": {"0.5 eV": 8.4, "0.75 eV": 2.8, "1 eV": 4.2, "1.25 eV": 7.6, "1.5 eV": 8.3, "2 eV": 6.6, "3 eV": 10, "5 eV": 8.1}, "colour_CIELAB": {"L*": 64, "a*": -2, "b*": -5, "C*": 5}, "sunlight_absorbed_by_an_opaque_piece_percent": 65, "daylight_through_a_10_nm_film_percent": 46, "width_of_hyperbolic_range_eV": 0.0, "absorption_of_a_small_sphere_in_water_um2_per_um3": {"400 to 700 nm": 11, "700 to 1350 nm": 5.5}, "mean_interband_ε2_from_800_to_2500_nm": 5.5}, "structure": {"cell": {"a": 8.857, "b": 8.943, "c": 12.568}, "sites": [["La", "8h", 0, 0.0185, 0.7428], ["La", "8i", 0.2355, 0.25, 0.5095], ["Bi", "4a", 0, 0, 0], ["Bi", "4c", 0.25, 0.25, 0.25], ["P", "4d", 0.25, 0.25, 0.75], ["S", "4b", 0, 0, 0.5]], "relaxed_in": "r²SCAN+rVV10", "starting_structure": "a calculated one from the Alexandria database"}, "ground_state": {"method": "r²SCAN+rVV10", "program": "dft", "energy_above_hull_meV_per_atom": 63, "magnetic_order": "none"}, "notes_on_the_results": {"notes": ["The free electrons' plasma energy is 2.59 eV (2.6 along a, 2.6 along b and 2.5 along c). The mean ε₁ first rises through zero at 0.75 eV, but with an ε₂ of 4.4 that is too damped to count as a plasmon. With such a loss a zero counts only if its width is under a fifth of its energy, and this one's width is 0.19 eV, which depends on the assumed damping. The lowest zero that is sharp, or has little loss, is the plasmon at 10.37 eV.", "Up to 8 eV, the mean ε₂ of the transitions between bands has local peaks of 8.2 at 1.5 eV and 11 at 3.2 eV. It is already over 1 at 0.3 eV, the lowest energy that is looked at, so no onset is given. A clear window, in which it stays under 1 just above the plasmon, is looked for only where the plasmon lies under 5 eV.", "Between 0.5 and 5 eV, a small sphere of it in water absorbs with its most prominent peak at 0.70 eV, where its cross-section for each volume is 16 μm² per μm³ and ε is −3.0 + 4.0i for the polarisation that absorbs most. By 5 eV that cross-section has risen further, to 49. The sphere's plasmon needs ε₁ near −3.5 and a small ε₂.", "From 6.04 eV to 6.23 eV, ε₁ is negative for one polarisation and positive for another, and that is the widest of several such stretches. But to count as hyperbolic it has to be larger in size than ε₂ in both, and no such range is 0.05 eV wide. Within that stretch it comes nearest at 6.14 eV, where ε is 0.68 + 8.4i along a, −0.81 + 9.2i along b and 0.22 + 8.0i along c."]}, "run_times": {"this_property": ["r²SCAN+rVV10 single point with independent-particle optics (16 atoms, 5×5×5 k-mesh, 317 bands, k·p interpolation between the k-points): 91 s on 16 vCPUs (AMD EPYC)."]}}